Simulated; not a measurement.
{"formula": "AcCrAsO6", "space_group": "C2", "property": "effective masses", "method": {"name": "r²SCAN+U without spin–orbit coupling or phonons, as the bare bands' conductivity masses, averaged over each edge's carriers at 300 K", "program": "The DFT code and BoltzTraP2 26.3.1"}, "notes": ["A carrier's mass is the harmonic mean over directions.", "The distance to the next band is the least at one k-point, among the states within 0.1 eV of the edge.", "The moments are held in their order, which a real crystal may have lost at 300 K. Another order, even of nearly the same energy, can halve or double a heavy mass.", "Values are capped at 50 mₑ. A heavier mass is only rough, and the interpolation's noise can make it far too light.", "The magnetic cell is 4 times as large as the crystal's primitive cell. That folds the bands, so the next band can be the same one, brought from another wavevector.", "These masses can depend strongly on the U, and with the same U two codes differed by a quarter in one of our tests. Real carriers in such a crystal may hop as small polarons, which are left out.", "The remaining notes are on the crystal's structure and ground state.", "In our tests on oxides, the gap in r²SCAN with a U missed measured ones by 0.5 eV on average, and was about as often too wide as too narrow.", "r²SCAN+U can choose the wrong magnetic order, or give one to a crystal that really has none.", "With a U, an order of the d orbitals can distort a crystal far more than it really does."], "caution": "Some of these results are doubtful; see the notes after them.", "values": {"electron_mass_mₑ": 31, "electron_masses_by_direction_mₑ": {"at 22° from the normal to the bc plane": 19, "at 21° from [10−1]": 30, "along b": "over 50"}, "electron_density_of_states_mass_mₑ": 15, "effective_density_of_conduction_states_at_300_K_per_cm3": 1.4e+21, "distance_to_the_next_conduction_band_of_its_spin_eV": 0.0, "hole_mass_mₑ": 5.3, "hole_masses_by_direction_mₑ": {"at 14° from [10−1]": 3.9, "along b": 4.1, "at 17° from [101]": 16}, "hole_density_of_states_mass_mₑ": 4.5, "effective_density_of_valence_states_at_300_K_per_cm3": 2.4e+20, "distance_to_the_next_valence_band_of_its_spin_eV": 0.05}, "structure": {"cell": {"a": 5.066, "b": 8.555, "c": 5.362, "beta": 91.54}, "sites": [["Cr", "2a", 0, 0, 0], ["Ac", "2b", 0, 0.3297, 0.5], ["As", "2a", 0, 0.6579, 0], ["O", "4c", 0.1145, 0.8189, 0.1951], ["O", "4c", 0.1846, 0.5205, 0.1966], ["O", "4c", 0.2045, 0.1298, 0.1995]], "relaxed_in": "r²SCAN+U (U = 1 eV on Cr)", "starting_structure": "a calculated one from the Alexandria database"}, "ground_state": {"method": "r²SCAN+U", "program": "dft", "energy_above_hull_meV_per_atom": 88, "magnetic_order": "antiferromagnetic"}, "notes_on_the_results": {"notes": ["Electrons: 19.1 mₑ at 22° from the normal to the bc plane, 30.2 at 21° from [10−1] and 86 along b, with a harmonic mean of 30.9. Their density-of-states mass, with all bands and valleys, is 14.8 mₑ. At the edge's own wavevector, the next band of its spin lies 0.06 eV higher. Among the states within 0.1 eV of the edge, that vertical distance falls to zero.", "The gap of these bands, 1.16 eV, is well under HSE06's, 2.80, but HSE06 can overstate the gaps of such compounds, so either may be the nearer.", "The remaining notes are on the crystal's structure and ground state.", "The crystal's relaxation began in space group P312 with 9 atoms in the primitive cell, and didn't keep that symmetry."], "on_the_method": {"known_error": "We have no test on magnets or on bands as narrow as its electrons' and holes', whose masses depend strongly on the functional and the U, and whose real carriers often hop as small polarons."}}, "run_times": {"this_property": ["r²SCAN+U single point with band energies, 5 runs (36 atoms, 96 k-points, spin-polarised): from 2.5 min (bands at 1 k-point) to 21 min (bands at 320 k-points) on 16 vCPUs, summing to 42 min.", "BoltzTraP2, band interpolation and Boltzmann transport (36 atoms, 12 bands, 184 irreducible k-points): 6 s on 4 vCPUs (AMD EPYC).", "Together these used 11 vCPU-hours."]}}